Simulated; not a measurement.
{"formula": "MgAm6WO12", "space_group": "R-3", "property": "relaxed structure and formation energy", "method": {"name": "r²SCAN+U (U = 3 eV on W)", "program": "dft", "known_error": "On oxides and halides with a U in our tests, it missed measured formation enthalpies by 0.03 eV per atom and volumes by 1% on average."}, "notes": ["DFT took every step of the relaxation. No distortion of lower symmetry was looked for, except any that an order of spins or orbitals brings, so the crystal may be unstable against one.", "The values with spin–orbit coupling rest on a further run, with no atom moved and the spins started along c. All the others leave it out.", "The hull is built from a list of measured and predicted phases of these elements, in the same method. Most of those were relaxed by a learned potential and then loosely by DFT, which in a few left the potential's cell as it was.", "The energies of the metals with a U, and of O₂, F₂ and Cl₂, each have a shift that is fitted to measured formation enthalpies.", "The density takes Am's mass number as 243.", "A label such as O1 counts that element's sites, in the structure's order.", "Nearly all the compounds of Am from which the hull is built are copies of like elements' compounds, so a missing competing phase is likelier than usual.", "A partly filled 5f shell has several states in r²SCAN, and a calculation can end in one that is up to 0.1 eV per atom above the lowest, with another gap and another ranking of the magnetic orders. In our tests against measurement, r²SCAN bound trivalent americium too weakly, by about 0.8 eV for each Am atom, and tetravalent by 0.4. So it can make americium divalent where it really isn't.", "The moments on americium are the spins alone, without the orbital moment. In trivalent americium, the usual kind, the orbital moment cancels the spin, so americium may really have no moment.", "Americium has no stable isotope, so this crystal is radioactive.", "The formation energy isn't corrected for spin–orbit coupling.", "The magnetic orders were compared without spin–orbit coupling, which is strong on W, and can change which is lowest.", "r²SCAN+U can choose the wrong magnetic order, or give one to a crystal that really has none."], "caution": "Some of these results are doubtful; see the notes after them.", "structure": {"cell": {"a": 9.876, "c": 10.549}, "sites": [["Mg", "3a", 0, 0, 0], ["Am", "18f", 0.0402, 0.2636, 0.188], ["W", "3b", 0, 0, 0.5], ["O", "18f", 0.0268, 0.1909, 0.8888], ["O", "18f", 0.0359, 0.1898, 0.4024]], "relaxed_in": "r²SCAN+U (U = 3 eV on W)", "before_relaxation": {"source": "a guess, made by putting other elements into another crystal's structure, with its cell estimated from like compounds, by learned potentials and a fit to DFT's volumes", "space_group": "R-3", "cell": {"a": 9.873, "c": 10.378}, "sites": [["Mg", "3a", 0, 0, 0], ["Am", "18f", 0.0412, 0.2653, 0.1773], ["W", "3b", 0, 0, 0.5], ["O", "18f", 0.0279, 0.1953, 0.8934], ["O", "18f", 0.0385, 0.1821, 0.398]]}}, "values": {"formation_energy_eV_per_atom": -3.047, "energy_above_hull_meV_per_atom": 95, "band_gap_eV": 0.0, "states_at_fermi_level_per_eV_per_atom": 0.28, "unenhanced_sommerfeld_coefficient_mJ_per_K2_per_mol_of_atoms": 0.67, "density_g_per_cm3": 10.39, "volume_Å3_per_atom": 14.85, "magnetic_order": "antiferromagnetic", "kind_of_order_is_decided_in_this_method": false, "net_moment_μB_per_formula_unit": 0.0, "band_gap_with_spin_orbit_eV": 0.0, "states_at_fermi_level_with_spin_orbit_per_eV_per_atom": 0.31, "dimensions_of_bonding": 3, "is_polar": false, "nearest_neighbours_Å": {"W–O": 2.01, "Mg–O": 2.12, "Am–O": 2.3}, "neighbours": {"Mg": "6 O at 2.12 Å [MgO₆ octahedron]", "Am": "6 O at 2.30 to 2.49 Å [1 more O at 3.22 Å]", "W": "6 O at 2.01 Å [WO₆ octahedron, angles 84 to 96°]", "O1": "1 Mg at 2.12 Å and 3 Am (1 at 2.30 and 2 at 2.34 Å)", "O2": "1 W at 2.01 Å and 3 Am (1 at 2.37, 1 at 2.48 and 1 at 2.49 Å)"}, "shortest_distances_of_other_pairs_Å": {"Mg–Am": 3.14, "Am–Am": 3.57, "Am–W": 3.57}, "lowest_mixture_of_other_formulas": [{"formula": "Am6WO12", "space_group": "R-3", "share_of_atoms": 0.633, "formation_energy_eV_per_atom": -3.175, "structure_is_by_analogy": true}, {"formula": "Am2O3", "space_group": "Ia-3", "share_of_atoms": 0.25, "formation_energy_eV_per_atom": -3.304}, {"formula": "MgO", "space_group": "Fm-3m", "share_of_atoms": 0.1, "formation_energy_eV_per_atom": -3.047, "structure_is_from": "the Materials Project"}, {"formula": "W", "share_of_atoms": 0.017}], "energy_above_that_mixture_meV_per_atom": 95}, "notes_on_the_results": {"notes": ["The states at the Fermi level are averaged over about 0.1 eV. Its bands overlap so little that this average may be what gives it most of them, so they and the Sommerfeld coefficient are only rough.", "Through its 6 O, Mg shares edges with 6 Am, and corners with 6 Am. Through its 6 O, Am shares edges with 1 Mg, 4 Am and 1 W, and corners with 1 Mg, 4 Am (Am–O–Am 106 to 130°) and 1 W. Through its 6 O, W shares edges with 6 Am, and corners with 6 Am.", "The formation energy is relative to hcp Mg, distorted double hcp Am (antiferromagnetic in r²SCAN, unlike the real metal), W's fitted energy and O₂'s fitted energy.", "Another structure of this formula, one built by analogy with a form of Eu₆MgWO₁₂, in space group P1, lies 56 meV per atom above the crystal.", "The relaxed crystal is itself among the listed phases, one built by analogy with a form of Eu₆MgWO₁₂.", "The lowest calculated mixture of competing phases rests on the fitted energy of W, with which that metal's compounds are usually off by 0.1 eV for each of its atoms, and seldom by over 0.3. Alloys and other metal-rich compounds of W are left out in r²SCAN+U, and one of them might lower the mixture.", "The magnetic order is undecided, since the lowest states are too close to rank with confidence.", "The W ions lie on a symmetry axis and, by a rough count from the net moment, may have their d level partly filled, and no run started from a Jahn–Teller distortion that alternates from ion to ion. So r²SCAN+U could have missed a gap that needs such a distortion, or an order of the orbitals or charges.", "Occupations of the d shells' natural orbitals, out of 1 for each spin, with U = 3 eV on W: W, majority 0.97, 0.37 × 2, 0.30 × 2 and minority 0.36 × 2, 0.25 × 2, 0.19.", "The electrons with a U may settle in several states, and this is the lowest that a search found in this cell.", "Any gap is under 0.05 eV, as the valence and conduction bands touch or nearly do. They are at most 0.01 eV apart. r²SCAN puts the filled 5f levels of americium too high and the empty ones too low, which can close a gap.", "With spin–orbit coupling any gap is at most 0.04 eV.", "The crystal comes out as a metal with its U, which suits insulators: a U favours moments, and an order of charges or orbitals that would open a gap can be missed."]}, "run_times": {"relaxation_and_ground_state": ["r²SCAN+U single point, 12 runs (spin-polarised): from 28 s (40 atoms, 2×2×2 k-mesh, light settings) to 2.0 min (20 atoms, 54 k-points) on 4 vCPUs, summing to 18 min.", "r²SCAN+U single point, 23 runs (spin-polarised): from 27 s (20 atoms, 5×5×5 k-mesh, light settings) to 8.8 min (80 atoms, 32 k-points, light settings) on 16 vCPUs, summing to 51 min.", "r²SCAN+U search for the lowest filling of the orbitals, 2 runs (spin-polarised, light settings): 77 s (40 atoms, 9 k-points) and 4.1 min (20 atoms, 3×3×3 k-mesh) on 4 vCPUs.", "r²SCAN+U relaxation, 2 runs (162 k-points, spin-polarised): 8.3 min (40 atoms, 4 steps) and 9.2 min (20 atoms, 15 steps) on 16 vCPUs (Intel Xeon).", "r²SCAN+U single point with band energies, 3 runs (40 atoms, 162 k-points, spin-polarised): from 1.7 min (bands at 30 k-points) to 5.6 min (bands at 91 k-points) on 16 vCPUs, summing to 10 min.", "r²SCAN+U single point with density of states (40 atoms, 50 k-points, 400-point k-mesh for the density of states, spin-polarised): 2.6 min on 16 vCPUs (Intel Xeon).", "r²SCAN+U+SOC single point with density of states (40 atoms, 50 k-points, 400-point k-mesh for the density of states): 50 min on 16 vCPUs (Intel Xeon).", "r²SCAN+U+SOC single point with band energies (40 atoms, 50 k-points, bands at 9 k-points): 23 min on 16 vCPUs (Intel Xeon).", "Together these used 43 vCPU-hours."]}}